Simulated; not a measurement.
{"formula": "CoIrPd", "space_group": "Pmmn", "property": "optical response and colour of a metal", "method": {"name": "r²SCAN", "program": "dft", "known_error": "In our tests on 21 metals, its reflectance near 633 nm missed the measured one by 4 percentage points in the median, but by 19 to 28 in copper, TiN and AuAl₂, and in an earlier test by 38 in VN."}, "notes": ["The spectrum is that of independent particles, without local fields or spin–orbit coupling. The free electrons' damping isn't calculated, but taken as 0.1 eV. The transitions between bands are smeared by 0.1 eV, and their lifetimes, which would smooth peaks and dips, are left out.", "A reflectance is a flat surface's at normal incidence, and the colour is that of its mirror reflection in daylight. They and ε are means over polarisations. The film is free-standing and has that mean ε, and the sunlight is AM1.5G. The sphere is far smaller than the wavelength, and a value for a range is a mean over photon energy.", "These are the figures of the magnetic order that is given, and can change much with that order. The plasma energy and colour can be far off if the moments are false.", "The lowest plasmon is taken as the first energy at which ε₁ rises through zero with an ε₂ under 2, or under 5 if that zero is sharp.", "The remaining notes are on the crystal's structure and ground state.", "r²SCAN puts the magnetic metals Cr, Fe and Co too low in energy beside many of their compounds, so one that has been made can seem unstable, most of all where that element is among its competing phases.", "r²SCAN can give a metal moments that are too large, or that the real one lacks, and can choose the wrong order."], "structure": {"origin_choice": 2, "cell": {"a": 2.681, "b": 3.739, "c": 8.082}, "sites": [["Co", "2a", 0.25, 0.25, 0.2436], ["Ir", "2a", 0.25, 0.25, 0.9204], ["Pd", "2a", 0.25, 0.25, 0.5907]], "relaxed_in": "r²SCAN", "starting_structure": "a calculated one from the Alexandria database"}, "values": {"unscreened_plasma_energy_of_free_electrons_eV": 5.01, "least_unscreened_plasma_energy_over_polarisations_eV": 4.34, "polarisation_of_plasmon_and_onset": "along a", "lowest_plasmon_eV": null, "interband_onset_eV": null, "reflectance_percent": {"450 nm": 69, "550 nm": 70, "633 nm": 72, "650 nm": 72}, "permittivity_at_633_nm": {"ε1": -18, "ε2": 34}, "interband_ε2": {"0.5 eV": 121, "0.75 eV": 95, "1 eV": 77, "1.25 eV": 64, "1.5 eV": 49, "2 eV": 32, "3 eV": 15, "5 eV": 5.8}, "plasmonic_quality_−ε1/ε2_at_633_nm": 0.52, "colour_CIELAB": {"L*": 87, "a*": 1, "b*": 1, "C*": 1}, "sunlight_absorbed_by_an_opaque_piece_percent": 27, "daylight_through_a_10_nm_film_percent": 13, "width_of_hyperbolic_range_eV": 0.0, "absorption_of_a_small_sphere_in_water_um2_per_um3": {"400 to 700 nm": 9.7, "700 to 1350 nm": 2.4}, "mean_interband_ε2_from_800_to_2500_nm": 78}, "ground_state": {"method": "r²SCAN", "program": "dft", "energy_above_hull_meV_per_atom": 85, "magnetic_order": "ferromagnetic"}, "notes_on_the_results": {"notes": ["The free electrons' plasma energy is 5.01 eV (6.1 along a, 4.3 along b and 4.4 along c). The plasmon is given for light polarised along a, where the crystal conducts best. That polarisation's ε₁ first rises through zero at 8.20 eV, but with an ε₂ of 3.0 that is too damped to count as a plasmon. With such a loss a zero counts only if its width is under a fifth of its energy, and this one's width is 6.76 eV. That polarisation has no plasmon up to 24 eV.", "For light polarised along a, the ε₂ of the transitions between bands is already over 1 at 0.3 eV, the lowest energy that is looked at, so no onset is given.", "At 633 nm, depending on the polarisation, it reflects 74% along a, 71% along b and 70% along c, a contrast of 5 points by the unrounded values.", "The absorption of a small sphere of it in water has no strong, clear peak between 0.5 and 5 eV, but rises to 89 μm² per μm³ by 5 eV. The sphere's plasmon needs ε₁ near −3.5 and a small ε₂."]}, "run_times": {"this_property": ["r²SCAN single point with independent-particle optics (6 atoms, 1,008 k-points, 252-point k-mesh for the optics, 112 bands, k·p interpolation between the k-points, spin-polarised): 1.8 min on 4 vCPUs (AMD EPYC)."]}}